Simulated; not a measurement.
{"guest": "Ni", "face": "tetragonal MoSi₂(112)", "about": "Ni in place of Mo, from the face inwards. That bears on whether it gathers at the face of a growing film of MoSi2, or is buried in it. The face was cut from the crystal with a = 3.22, c = 7.87 Å, with Si outermost. Its outer atoms shift off their symmetric places, in patterns that lie within 0.02 eV a cell of one another.", "method": "Plane-wave PAW DFT in VASP 6.6.1, with its usual datasets at 450 eV. rev-vdW-DF2 made the structures, from the proposals of the learned potential PET-MAD. RPBE, BEEF-vdW and r²SCAN+rVV10 are single points on those, with all lengths scaled to each one's own lattice. The face is an ideal one, in a small cell with no other defect, and energies are electronic unless they say otherwise. The slab is Mo20Si48, 10.3 Å thick with its lowest 20 atoms held, in a cell of 0.83 nm² by 24 Å. Its k-mesh is 3×2 shifted for structures and 4×4 shifted for energies, which are extrapolated from a Gaussian smearing of 0.2 eV, and have a dipole correction. The slab's runs have no spin, and each state was tested for a magnet from one start in rev-vdW-DF2. As the clean slab relaxed, an atom moved by 0.34 Å from the ideal cut. Against rev-vdW-DF2's, lengths are +0.5% in RPBE, +0.0% in BEEF-vdW, -0.5% in r²SCAN+rVV10. The guest is counted from ferromagnetic solid Ni, and the atom that it replaces from solid Mo, which needn't be in equilibrium with this compound.", "search": "One Mo atom was replaced in each of 3 of its planes. At each site, PET-MAD relaxed 32 starts up to 1.5 Å off the site, and DFT the lowest one or two that stayed within 2.4 Å of it and left the other atoms on theirs. Any structure in which whole planes of the film had slid was set aside, even if lower, since these values are for the unfaulted film. The guest may be lower between the atoms, on top of the face, or where a neighbour has filled the site, none of which is sought here, and nor is any barrier.", "known_errors": ["Our check against measurements, mostly quoted ones, had only lone atoms in pure metals, with no halogen and only two on a lattice site. It added the interstitials' zero-point energies. For the deepest H's energy against the enthalpy of solution in the bulk, in 14 cases (H), rev-vdW-DF2 was off by a mean 0.11 eV (24% of their mean size), and by 21% in the changes between them, which met our mark. The first figure is 42% in RPBE, 52% in BEEF-vdW and 23% in r²SCAN+rVV10. For the face's state against the deepest, beside the enthalpy of segregation, in 15 cases (C, S, Si and H), rev-vdW-DF2 was off by a mean 0.29 eV (23% of their mean size), and by 56% in the changes between them, which missed our mark. The first figure is 25% in RPBE, 25% in BEEF-vdW and 30% in r²SCAN+rVV10. Those on a lattice site were off by 0.70 eV (50%) and 0.75 eV (79%), against measurements that we had marked beforehand as weak.", "In random samples, the differences between a case's states and tops moved by a mean 0.01 eV (1% of their mean size) and at most 0.10 eV, in 174 cases, with two more k-points each way in rev-vdW-DF2. Lone atoms' formation energies then moved by a mean 0.01 eV (1% of their mean size) and at most 0.14 eV, in 171 cases. The Bader charges' grid wasn't tested.", "Our DFT code, a second code with its own datasets, differed on the energies between states and tops by a mean 0.02 eV (1% of their mean size) and at most 0.14 eV, in 122 cases, and in r²SCAN+rVV10 by a mean 0.02 eV (1% of their mean size) and at most 0.15 eV, in 122 cases. It didn't repeat the formation energies.", "On lattice sites, a larger slab moved those differences in rev-vdW-DF2 by a mean 0.11 eV (13% of their mean size) and at most 0.53 eV, in 18 cases, and the formation energies by a mean 0.09 eV (5% of their mean size) and at most 0.59 eV, in 20 cases.", "Between the atoms, a larger slab moved those differences in rev-vdW-DF2 by a mean 0.08 eV (4% of their mean size) and at most 0.37 eV, in 9 cases, and the formation energies by a mean 0.05 eV (4% of their mean size) and at most 0.20 eV, in 9 cases.", "With three times the starts, on the same potential, 1 of 119 states and 1 of 15 tops were new or over 0.05 eV lower."], "sites": [{"site_under_the_outermost_atoms_Å": 1.1, "the_guest_lies": "in the site", "formation_energy_eV": {"rev-vdW-DF2": 1.06, "RPBE": 1.11, "BEEF-vdW": 1.1, "r²SCAN+rVV10": 1.38, "range": "0.32 eV, 28% of their mean size", "signs": "agree"}, "energy_over_that_at_5.0_Å_eV": {"rev-vdW-DF2": -0.77, "RPBE": -0.69, "BEEF-vdW": -0.77, "r²SCAN+rVV10": -0.77, "range": "0.08 eV, 11% of their mean size", "signs": "agree"}, "in_rev-vdW-DF2": {"move_off_the_site_Å": 0.28, "height_over_the_clean_face's_outermost_atoms_Å": -1.42, "nearest_neighbours_Å": {"Si": [2.37, 2.48, 2.51, 2.54, 2.55, 2.61, 2.67, 2.68, 2.69]}, "bader_charge_e": -0.34, "largest_move_of_a_film_atom_Å": 0.33, "it_and_its_neighbours_Å": "Ni 0.00 0.00 -1.42; Si 0.00 -0.03 -3.78; Si 0.00 2.27 -2.43; Si 0.00 -2.28 -2.47; Si -2.28 1.11 -1.63; Si 2.28 1.11 -1.63; Si 0.05 2.07 0.17; Si -2.21 -1.12 -0.43; Si 2.22 -1.13 -0.43; Si 0.01 -2.23 0.09"}}, {"site_under_the_outermost_atoms_Å": 3.1, "the_guest_lies": "in the site", "formation_energy_eV": {"rev-vdW-DF2": 1.3, "RPBE": 1.27, "BEEF-vdW": 1.35, "r²SCAN+rVV10": 1.56, "range": "0.29 eV, 21% of their mean size", "signs": "agree"}, "energy_over_that_at_5.0_Å_eV": {"rev-vdW-DF2": -0.53, "RPBE": -0.53, "BEEF-vdW": -0.52, "r²SCAN+rVV10": -0.59, "range": "0.07 eV, 13% of their mean size", "signs": "agree"}, "in_rev-vdW-DF2": {"move_off_the_site_Å": 0.29, "height_over_the_clean_face's_outermost_atoms_Å": -3.34, "nearest_neighbours_Å": {"Si": [2.38, 2.46, 2.47, 2.48, 2.52, 2.59, 2.61, 2.8]}, "bader_charge_e": -0.34, "largest_move_of_a_film_atom_Å": 0.4, "it_and_its_neighbours_Å": "Ni 0.00 0.00 -3.34; Si 0.10 0.00 -5.72; Si 0.10 -2.23 -4.36; Si -2.16 1.14 -3.72; Si 0.10 -0.01 -0.86; Si 0.10 2.30 -4.36; Si -2.16 -1.14 -2.49; Si 2.33 1.12 -3.68; Si 2.41 -1.13 -2.47"}}, {"site_under_the_outermost_atoms_Å": 5.0, "the_guest_lies": "in the site", "formation_energy_eV": {"rev-vdW-DF2": 1.83, "RPBE": 1.8, "BEEF-vdW": 1.87, "r²SCAN+rVV10": 2.15, "range": "0.35 eV, 18% of their mean size", "signs": "agree"}, "in_rev-vdW-DF2": {"move_off_the_site_Å": 0.06, "height_over_the_clean_face's_outermost_atoms_Å": -5.1, "nearest_neighbours_Å": {"Si": [2.55, 2.58, 2.58, 2.59, 2.6, 2.6, 2.62, 2.66, 2.67, 2.67]}, "bader_charge_e": -0.2, "largest_move_of_a_film_atom_Å": 0.09, "it_and_its_neighbours_Å": "Ni 0.00 0.00 -5.10; Si 0.01 0.02 -7.64; Si 0.01 0.01 -2.52; Si 0.01 -2.23 -6.40; Si -2.25 1.13 -5.68; Si 2.27 1.13 -5.68; Si -2.25 -1.07 -4.36; Si 2.27 -1.07 -4.36; Si 0.01 -2.28 -3.71; Si 0.01 2.33 -6.40; Si 0.01 2.28 -3.70"}}], "doubts": ["Some of these results are doubtful; see the notes after them."], "notes_on_the_results": {"doubts": ["The state at 1.1 Å isn't the lowest that was found. A structure with one of the film's atoms moved by over 1.5 Å lies 0.35 eV lower, in rev-vdW-DF2 on the structures' mesh, and such structures weren't sought for themselves."]}, "run_times": ["rev-vdW-DF2 single points on a crystal at several volumes in VASP, 3 runs (1 to 3 atoms): 353 to 444 s each on 16 vCPUs (AMD EPYC).", "RPBE single points on a crystal at several volumes in VASP, 3 runs (1 to 3 atoms): 25 to 72 s each on 16 vCPUs (AMD EPYC).", "BEEF-vdW single points on a crystal at several volumes in VASP, 3 runs (1 to 3 atoms): 380 to 454 s each on 16 vCPUs (AMD EPYC).", "r²SCAN+rVV10 single points on a crystal at several volumes in VASP, 3 runs (1 to 3 atoms): 94 to 568 s each on 16 vCPUs (AMD EPYC).", "a search with the learned potential PET-MAD, 4 runs (68 atoms): 52 to 81 s each on 16 vCPUs (AMD EPYC, Intel Xeon).", "rev-vdW-DF2 relaxation of a slab in VASP, with the learned potential PET-MAD choosing the steps, 7 runs (68 atoms): 507 to 933 s each on 16 vCPUs (AMD EPYC, Intel Xeon).", "rev-vdW-DF2 single point on a slab in VASP, with Bader's charges by critic2, 4 runs (68 atoms): 494 to 734 s each on 16 vCPUs (AMD EPYC).", "RPBE, BEEF-vdW and r²SCAN+rVV10 single points on a slab in VASP, 4 runs (68 atoms): 2,379 to 4,447 s each on 16 vCPUs (AMD EPYC, Intel Xeon).", "rev-vdW-DF2 test for spin in VASP, 4 runs (68 atoms): 794 to 1,069 s each on 16 vCPUs (AMD EPYC, Intel Xeon)."]}